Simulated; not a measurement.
{"formula": "Mg2Co5CuB2", "space_group": "Pbam", "property": "magnetic ground state among collinear orders", "method": {"name": "r²SCAN", "program": "dft", "known_error": "On metals of V to Ni other than oxides and halides in our tests, it told rightly whether a magnet has a net moment or is an antiferromagnet in 82 of 96, made strong magnets' net moments 14% too large on average, and gave moments to 13 of 22 that have no magnetic order. Its competing phases and elements may have used any of our builds. Put on one zero, their energies agreed within 0.13 meV per atom in nine of ten, but about one magnetic run in fifty ended in another state."}, "notes": ["The moments are spins alone, and a site's is that within a sphere whose radius is about 0.4 of its atom's shortest bond.", "A label such as Co1 counts that element's sites, in the structure's order.", "r²SCAN puts the magnetic metals Cr, Fe and Co too low in energy beside many of their compounds, so one that has been made can seem unstable, most of all where that element is among its competing phases.", "Plain r²SCAN's moments in the antiferromagnetic metals that we tested were about right where the measured ones are large, but 1 to 2 μB too high where those are about 2 μB or less. Plain r²SCAN also gives moments, small or large, to many metals that have no magnetic order."], "caution": "Some of these results are doubtful; see the notes after them.", "structure": {"cell": {"a": 8.447, "b": 8.925, "c": 2.841}, "sites": [["Mg", "4g", 0.2064, 0.1459, 0], ["Co", "2b", 0, 0, 0.5], ["Co", "4h", 0.0343, 0.725, 0.5], ["Co", "4h", 0.2173, 0.3974, 0.5], ["Cu", "2c", 0, 0.5, 0], ["B", "4g", 0.115, 0.8703, 0]], "relaxed_in": "r²SCAN", "starting_structure": "a calculated one from the Alexandria database"}, "values": {"magnetic_order": "antiferromagnetic", "kind_of_order_is_decided_in_this_method": true, "net_moment_μB_per_formula_unit": 0.0, "site_moments_μB": {"Co1": [0.8, -0.8], "Co2": [1.15, -1.15], "Co3": [1.04, -1.04]}, "list_of_orders": [{"order": "spins opposed in all of the Co–Co pairs at 2.49 Å, none at 2.57 Å and none at 6.07 Å", "energy_meV_per_magnetic_atom": 0}, {"order": "spins opposed in half of the Co–Co pairs at 2.49 Å, none at 2.57 Å and all at 6.07 Å", "energy_meV_per_magnetic_atom": 4.2}, {"order": "the ground state's order (spins opposed in half of the Co–Co pairs at 2.49 Å, all at 2.57 Å and all at 6.07 Å)", "energy_meV_per_magnetic_atom": 5.9}, {"order": "spins opposed in half of the Co–Co pairs at 2.49 Å, all at 2.57 Å and none at 6.07 Å", "energy_meV_per_magnetic_atom": 6.8}]}, "ground_state": {"method": "r²SCAN", "program": "dft", "energy_above_hull_meV_per_atom": 103}, "notes_on_the_results": {"notes": ["By their coarse meshes of k-points, the list's energies can be several meV off.", "The crystal's relaxation began in space group P4/mbm with 20 atoms in the primitive cell, and didn't keep that symmetry.", "Spins are parallel out to 2.47 Å, and opposed in all of the Co1–Co3 pairs at 2.56 Å and in all of the Co2–Co3 pairs at 2.60 Å.", "This is the lowest state found from 81 collinear starts. The list's distances and energies, per Co, are from rougher runs with fewer k-points, on the structure relaxed from parallel spins. With the two compared states relaxed and with the full k-points, this state lies 29 meV per Co below parallel spins. The order that is lowest in the list ends 8.1 meV per Co above this one. The list leaves out further states, from +8.5 up.", "This order ends lower than in the list, after a relaxation that strains the crystal by up to 3.9% and shifts atoms by up to 0.37 Å."]}}